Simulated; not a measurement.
{"formula": "Sr2HfS4", "space_group": "Pbam", "property": "surface energy and band edges", "of": {"face": "(0 1 0)", "terminations": ["Sr, with S at 0.19 Å beneath it as cut", "S, with Hf at 0.60 Å beneath it as cut"]}, "method": {"name": "r²SCAN+rVV10 on a slab, with HSE06 for the band edges that are marked so", "program": "dft", "known_error": "In our tests on ten faces, ionisation energies were on average 0.4 eV off in HSE06 and 0.8 in r²SCAN, and up to 1.1 and 1.7 too low (MgO), and seven faces' affinities 0.3 and 0.4 eV off on average, and up to 0.9 and 1.2; the surface energy is untested."}, "notes": ["The band edges are the crystal's own, and leave out the face's states in the gap, which either side may hold.", "The cut breaks 10.3 Sr–S (3.07 to 3.33 Å) and 3.4 Hf–S (2.50 Å) bonds per nm², for the two new faces together.", "The slab's two sides differ, so its energy and stress are their means, and any pair of numbers is in the order of the terminations.", "The slab is bare and stoichiometric. A learned potential (PET-OMat) chose its cut and starting positions, from which r²SCAN+rVV10 relaxed it, with its middle held. A reconstruction may have been missed.", "The values leave out spin–orbit coupling.", "The remaining notes are on the crystal's structure and ground state.", "The gap in r²SCAN+rVV10 is typically 20 to 30% too narrow, by our tests."], "structure": {"cell": {"a": 7.314, "b": 11.854, "c": 3.977}, "sites": [["Sr", "4g", 0.089, 0.3194, 0], ["Hf", "2b", 0, 0, 0.5], ["S", "4g", 0.2208, 0.0505, 0], ["S", "4h", 0.1231, 0.8033, 0.5]], "relaxed_in": "r²SCAN+rVV10", "starting_structure": "a calculated one from the Alexandria database", "slab": {"atoms": 28, "thickness_A": 23.7, "surface_cell": {"a": 3.98, "b": 7.31, "gamma": 90.0}}}, "values": {"mean_surface_energy_J_per_m2": 0.79, "ionisation_energy_eV": [5.11, 6.19], "electron_affinity_eV": [3.31, 4.39], "ionisation_energy_hse06_eV": [5.45, 6.5], "electron_affinity_hse06_eV": [3.05, 4.11], "filled_surface_states_above_valence_top_eV": 0.14, "mean_tensile_surface_stress_averaged_over_directions_N_per_m": 0.3, "outer_atoms_move_out_from_slab_middle_A": [{"Sr": -0.27}, {"S": 0.01}]}, "ground_state": {"method": "r²SCAN+rVV10", "program": "dft", "energy_above_hull_meV_per_atom": 30, "magnetic_order": "none"}, "run_times": {"this_property": ["The learned potential PET-OMat, first guess at the structure, which DFT may not use (14 atoms): 10 s on 4 vCPUs (Intel Xeon).", "The learned potential PET-OMat, screening and relaxations of candidate slabs, 3 runs (at most 128 atoms): from 70 s (1 face) to 6.4 min (13 faces) on 16 vCPUs (AMD EPYC), summing to 8.8 min.", "r²SCAN+rVV10 relaxation in a fixed cell, 6 runs (cell with vacuum): from 13 s (14 atoms, 15 k-points, 6 steps) to 1.9 min (84 atoms, 6 k-points, 6 steps) on 16 vCPUs (Intel Xeon), summing to 6.6 min.", "r²SCAN+rVV10 single point, 8 runs (cell with vacuum): from 9 s (56 atoms, 2 k-points) to 67 s (84 atoms, 6 k-points) on 16 vCPUs, summing to 4.6 min.", "r²SCAN+rVV10 single point, 5 runs (14 atoms): from 9 s (8 k-points, cell with vacuum) to 45 s (18 k-points, cell with vacuum) on 4 vCPUs, summing to 2.5 min.", "r²SCAN+rVV10 single point with band energies, 3 runs (cell with vacuum): from 74 s (28 atoms, 18 k-points, bands at 26 k-points) to 3.6 min (84 atoms, 6 k-points, bands at 14 k-points) on 16 vCPUs (Intel Xeon), summing to 8.4 min.", "r²SCAN+rVV10 single point with band energies, 2 runs (14 atoms, 30 k-points, bands at 1 k-point): 22 s each on 4 vCPUs (Intel Xeon).", "HSE06 single point with band energies (14 atoms, 30 k-points, bands at 1 k-point): 23 s on 16 vCPUs (Intel Xeon).", "HSE06 single point, 3 runs (cell with vacuum): from 34 s (14 atoms, 8 k-points) to 2.8 min (56 atoms, 2 k-points) on 16 vCPUs (Intel Xeon), summing to 5.3 min.", "Together these used 9.3 vCPU-hours.", "These runs were for 3 cuts of its faces together."]}}